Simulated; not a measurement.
{"formula": "NiIr2Zn", "space_group": "C2/m", "property": "magnetic ground state among collinear orders", "method": {"name": "r²SCAN", "program": "dft", "known_error": "On metals of V to Ni other than oxides and halides in our tests, it told rightly whether a magnet has a net moment or is an antiferromagnet in 82 of 96, made strong magnets' net moments 14% too large on average, and gave moments to 13 of 22 that have no magnetic order. Its competing phases and elements may have used any of our builds. Put on one zero, their energies agreed within 0.13 meV per atom in nine of ten, but about one magnetic run in fifty ended in another state."}, "notes": ["The moments are spins alone, and a site's is that within a sphere whose radius is about 0.4 of its atom's shortest bond.", "The values with spin–orbit coupling rest on a further run, with no atom moved and the spins started along c. All the others leave it out.", "Moments that are too large can reverse the polarisation's sign, as they do in iron.", "In our tests r²SCAN made most magnetic metals' net moments too large, a few by over half. A weak moment can be several times too large, and even a large one may not be real."], "caution": "Some of these results are doubtful; see the notes after them.", "values": {"magnetic_order": "ferromagnetic", "kind_of_order_is_decided_in_this_method": true, "net_moment_μB_per_formula_unit": 1.27, "magnetisation_T": 0.28, "site_moments_μB": {"Ni": 0.78, "Ir": 0.27}, "spin_polarisation_at_fermi_level_percent": -25, "with_spin_orbit": {"sizes_of_spin_moments_μB": {"Ni": 0.74, "Ir": 0.24}, "net_spin_moment_μB_per_formula_unit": 1.18}, "without_it_on_the_same_k_points": {"sizes_of_spin_moments_μB": {"Ni": 0.77, "Ir": 0.27}, "net_spin_moment_μB_per_formula_unit": 1.26}, "list_of_orders": [{"order": "parallel spins", "energy_meV_per_magnetic_atom": 0}, {"order": "spins opposed in none of the Ni–Ni pairs at 2.70 Å, half of the Ir–Ir pairs at 2.74 Å, none of the Ni–Ni pairs at 4.49 Å and half at 4.66 Å", "energy_meV_per_magnetic_atom": 19.7}, {"order": "spins opposed in none of the Ni–Ni pairs at 2.70 Å, none at 4.49 Å and all at 4.66 Å (0.1 μB on Ir)", "energy_meV_per_magnetic_atom": 29}]}, "structure": {"cell": {"a": 8.559, "b": 2.704, "c": 4.665, "beta": 100.88}, "sites": [["Ni", "2a", 0, 0, 0], ["Ir", "4i", 0.2521, 0, 0.7553], ["Zn", "2d", 0, 0.5, 0.5]], "relaxed_in": "r²SCAN", "starting_structure": "a calculated one from the Alexandria database"}, "ground_state": {"method": "r²SCAN", "program": "dft", "energy_above_hull_meV_per_atom": 37}, "notes_on_the_results": {"notes": ["By their coarse meshes of k-points, the list's energies can be several meV off.", "The polarisation is averaged over about 0.1 eV, and is negative since it favours the minority spin.", "This is the lowest state found from 11 collinear starts. The list's distances and energies, per Ni, are from rougher runs with fewer k-points, on the structure relaxed from parallel spins. With the two compared states relaxed and with the full k-points, the best other state of short period (spins opposed in none of the Ni–Ni pairs at 2.70 Å, none at 4.49 Å and all at 4.66 Å) lies 29 meV per Ni higher. An order that turns over less often, as with two layers up and two down, or unevenly, as with one spin in four, lies closer to parallel spins, at +19.4 meV per Ni with the full k-points, but isn't counted as the best other state. The list leaves out further states, from +38 up."]}}